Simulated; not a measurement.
{"formula": "Ca2InGaN2", "space_group": "P4mm", "property": "surface energy and work function", "of": {"face": "(0 0 1)", "terminations": ["Ga, with N at 1.84 Å beneath it as cut", "In, with N at 2.08 Å beneath it as cut"]}, "method": {"name": "r²SCAN on a slab", "program": "dft", "known_error": "In our r²SCAN tests, work functions were 0.2 eV too low on average and up to 0.7 (37 faces of 16 crystals), and five elements' mean surface energies within 21% of measurement; compounds' are untested."}, "notes": ["The surface stress is rough: in our test on one face of a metal, it went from 0.8 to 1.9 N/m with the mesh and the thickness.", "The cut breaks 30.7 In–Ga (2.90 Å) and 7.7 Ca–In (3.40 Å) bonds per nm², for the two new faces together.", "The slab's two sides differ, so its energy and stress are their means, and any pair of numbers is in the order of the terminations.", "The slab is bare and stoichiometric. A learned potential (PET-OMat) chose its cut and starting positions, from which r²SCAN relaxed it, with its middle held. A reconstruction may have been missed, and no other thickness was tried."], "structure": {"cell": {"a": 3.61, "c": 7.839}, "sites": [["Ca", "1a", 0, 0, 0], ["Ca", "1b", 0.5, 0.5, 0.2813], ["In", "1a", 0, 0, 0.5663], ["Ga", "1b", 0.5, 0.5, 0.7409], ["N", "1a", 0, 0, 0.3013], ["N", "1b", 0.5, 0.5, 0.9751]], "relaxed_in": "r²SCAN", "starting_structure": "a calculated one from the Open Quantum Materials Database", "slab": {"atoms": 12, "thickness_A": 15.7, "surface_cell": {"a": 3.61, "b": 3.61, "gamma": 90.0}}}, "values": {"mean_surface_energy_J_per_m2": 1.12, "work_function_eV": [5.29, 4.9], "mean_tensile_surface_stress_averaged_over_directions_N_per_m": 1.3, "outer_atoms_move_out_from_slab_middle_A": [{"Ga": 0.04}, {"In": 0.07}]}, "ground_state": {"method": "r²SCAN", "program": "dft", "energy_above_hull_meV_per_atom": 70, "magnetic_order": "none"}, "notes_on_the_results": {"notes": ["Another cut of this face gives 0.96 J/m², as the mean of its two sides."]}, "run_times": {"this_property": ["The learned potential PET-OMat, first guess at the structure, which DFT may not use (6 atoms): 11 s on 4 vCPUs (AMD EPYC).", "The learned potential PET-OMat, screening and relaxations of candidate slabs, 3 runs (at most 112 atoms): from 40 s (1 face) to 3.7 min (14 faces) on 16 vCPUs (AMD EPYC), summing to 5.7 min.", "r²SCAN relaxation in a fixed cell, 5 runs (cell with vacuum): from 9 s (12 atoms, 100 k-points, 5 steps) to 72 s (48 atoms, 25 k-points, 4 steps) on 16 vCPUs, summing to 3.4 min.", "r²SCAN single point, 4 runs: from 29 s (12 atoms, 1,008 k-points) to 2.8 min (48 atoms, 56 k-points, cell with vacuum) on 16 vCPUs, summing to 4.7 min.", "r²SCAN single point, 4 runs: from 40 s (6 atoms, 2,025 k-points) to 1.9 min (6 atoms, 2,002 k-points) on 4 vCPUs (Intel Xeon), summing to 4.1 min.", "Together these used 4.0 vCPU-hours.", "These runs were for 5 cuts of its faces together."]}}